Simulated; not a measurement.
{"formula": "LiInTe2", "space_group": "I-42d", "property": "the gap and the moments in a hybrid functional", "method": {"name": "a hybrid functional, starting from the crystal as relaxed in r²SCAN+rVV10", "program": "dft", "settings": {"hybrid": "B3LYP"}, "run_in": "B3LYP", "as_run": ["The DFT code calculated the crystal as relaxed in r²SCAN+rVV10, with no atom moved, in B3LYP, which has 20% exact exchange at every range, with parameters fitted to molecules."], "in_general": "Bands and any moments are made self-consistent in the hybrid from the ground state's magnetic order, with atoms held and without spin–orbit coupling. The less a crystal screens, the more exact exchange it needs. In our tests against 125 nonmagnetic solids' measured gaps, HSE06 was mostly nearer where PBE0 gave under 5 eV, which averaged 0.5 too wide. PBE0 was nearer above. Beyond 6.5 eV both fell short. The DFT code gives the levels and the moments, and our own scripts find the band edges among them.", "caveats": ["Spin–orbit coupling, which is left out, may narrow this gap. In our tests on 257 tellurides, pooled over methods from PBE and r²SCAN to hybrids and G₀W₀, it took 0.2 eV off the gap in the median, and up to 0.6."]}, "notes": ["The DFT code calculated the crystal as relaxed in r²SCAN+rVV10, with no atom moved, in B3LYP, which has 20% exact exchange at every range, with parameters fitted to molecules."], "structure": {"cell": {"a": 6.441, "c": 12.598}, "sites": [["Li", "4a", 0, 0, 0], ["In", "4b", 0, 0, 0.5], ["Te", "8d", 0.2422, 0.25, 0.125]], "relaxed_in": "r²SCAN+rVV10", "starting_structure": "a calculated one from the Materials Project"}, "values": {"band_gap_by_B3LYP_in_eV": 2.61}, "notes_on_the_results": {"notes": ["Band gap (B3LYP): 2.61 eV, direct, at Γ. Spin–orbit coupling, which is left out, may narrow this gap. In our tests on 257 tellurides, pooled over methods from PBE and r²SCAN to hybrids and G₀W₀, it took 0.2 eV off the gap in the median, and up to 0.6. r²SCAN+rVV10's own gap is 1.93 eV, and direct."]}, "run_times": {"this_calculation": ["B3LYP single point with band energies (8 atoms, 32 k-points, bands at 2 k-points): 26 s on 16 vCPUs (AMD EPYC)."]}}